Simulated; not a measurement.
{"series": "The cleavage of hcp Be", "what_changes": "the plane", "about": "These values are gathered from the members' own records, and the series may have further members that aren't given here. A pair of members is compared in the methods that have both. The methods disagree on it if two put it in opposite orders, each by more than any stated margin, and it's otherwise too close to tell if one is within that margin. Signs are counted likewise. A percentage is null where the mean size is within the margin. Agreement between methods doesn't show that they're right.", "quantities": [{"quantity": "the lowest relaxed work of separation, in J/m²", "methods_and_checks": ["The work of separation is the energy to part the crystal at a cut, per unit area, and so is the sum of the two new faces' energies. The rigid one moves the two sides apart with no atom relaxed, and the traction is its slope with the opening. r²SCAN relaxed a member in VASP 6.6.1 (a patched build), and any other functional is a single point on its structures, strained to its own lattice but for HSE06 and r²SCAN+rVV10. The main method missed its check against published measurements, most of them taken from abstracts or at second hand: Griffith's toughness was off by 64% (1.3 MPa√m) at the median of 12 measured planes of metallic crystals, and too low in 9, as plastic flow adds to the real one, and the order was right in 60% of the pairs whose measurements differ by over 30%. The plane of lowest toughness was one that is seen to cleave most readily in 36 of 47 crystals."], "members": [{"member": "(0 0 0 1)", "r2SCAN": 3.64, "PBEsol": 3.91, "RPBE": 3.26, "r2SCAN+rVV10": 3.99}, {"member": "(1 0 -1 0)", "r2SCAN": 3.92, "PBEsol": 4.19, "RPBE": 3.53, "r2SCAN+rVV10": 4.29}, {"member": "(1 0 -1 1)", "r2SCAN": 3.89, "PBEsol": 4.15, "RPBE": 3.53, "r2SCAN+rVV10": 4.24}, {"member": "(0 1 -1 2)", "r2SCAN": 4.39, "PBEsol": 4.65, "RPBE": 3.99, "r2SCAN+rVV10": 4.76}, {"member": "(1 1 -2 0)", "r2SCAN": 4.37, "PBEsol": 4.62, "RPBE": 3.96, "r2SCAN+rVV10": 4.73}], "agreement": {"margin": 0.03, "all methods": {"on_each_member's_sign": {"agree": 5, "disagree": 0}, "on_each_pair's_order": {"agree": 8, "disagree": 0, "too_close_to_tell": 2}}, "PBEsol against r2SCAN": {"on_each_member's_sign": {"agree": 5, "disagree": 0}, "on_each_pair's_order": {"agree": 8, "disagree": 0, "too_close_to_tell": 2}, "mean_difference": 0.262, "mean_absolute_difference_as_percent_of_the_mean_size": 6.5, "mean_absolute_difference_in_changes_between_members_as_percent_of_their_mean_size": 2.5}, "RPBE against r2SCAN": {"on_each_member's_sign": {"agree": 5, "disagree": 0}, "on_each_pair's_order": {"agree": 8, "disagree": 0, "too_close_to_tell": 2}, "mean_difference": -0.388, "mean_absolute_difference_as_percent_of_the_mean_size": 9.6, "mean_absolute_difference_in_changes_between_members_as_percent_of_their_mean_size": 6.1}, "r2SCAN+rVV10 against r2SCAN": {"on_each_member's_sign": {"agree": 5, "disagree": 0}, "on_each_pair's_order": {"agree": 8, "disagree": 0, "too_close_to_tell": 2}, "mean_difference": 0.36, "mean_absolute_difference_as_percent_of_the_mean_size": 8.9, "mean_absolute_difference_in_changes_between_members_as_percent_of_their_mean_size": 3.0}}}, {"quantity": "the rigid work of separation, in J/m²", "methods_and_checks": ["The work of separation is the energy to part the crystal at a cut, per unit area, and so is the sum of the two new faces' energies. The rigid one moves the two sides apart with no atom relaxed, and the traction is its slope with the opening. r²SCAN relaxed a member in VASP 6.6.1 (a patched build), and any other functional is a single point on its structures, strained to its own lattice but for HSE06 and r²SCAN+rVV10. The main method missed its check against published measurements, most of them taken from abstracts or at second hand: Griffith's toughness was off by 64% (1.3 MPa√m) at the median of 12 measured planes of metallic crystals, and too low in 9, as plastic flow adds to the real one, and the order was right in 60% of the pairs whose measurements differ by over 30%. The plane of lowest toughness was one that is seen to cleave most readily in 36 of 47 crystals."], "members": [{"member": "(0 0 0 1)", "r2SCAN": 3.68, "PBEsol": 3.94, "RPBE": 3.3, "r2SCAN+rVV10": 4.04}, {"member": "(1 0 -1 0)", "r2SCAN": 4.1, "PBEsol": 4.33, "RPBE": 3.69, "r2SCAN+rVV10": 4.46}, {"member": "(1 0 -1 1)", "r2SCAN": 4.0, "PBEsol": 4.24, "RPBE": 3.63, "r2SCAN+rVV10": 4.35}, {"member": "(0 1 -1 2)", "r2SCAN": 4.84, "PBEsol": 5.08, "RPBE": 4.39, "r2SCAN+rVV10": 5.19}, {"member": "(1 1 -2 0)", "r2SCAN": 4.52, "PBEsol": 4.74, "RPBE": 4.14, "r2SCAN+rVV10": 4.86}], "agreement": {"margin": 0.03, "all methods": {"on_each_member's_sign": {"agree": 5, "disagree": 0}, "on_each_pair's_order": {"agree": 10, "disagree": 0}}, "PBEsol against r2SCAN": {"on_each_member's_sign": {"agree": 5, "disagree": 0}, "on_each_pair's_order": {"agree": 10, "disagree": 0}, "mean_difference": 0.238, "mean_absolute_difference_as_percent_of_the_mean_size": 5.6, "mean_absolute_difference_in_changes_between_members_as_percent_of_their_mean_size": 3.2}, "RPBE against r2SCAN": {"on_each_member's_sign": {"agree": 5, "disagree": 0}, "on_each_pair's_order": {"agree": 10, "disagree": 0}, "mean_difference": -0.398, "mean_absolute_difference_as_percent_of_the_mean_size": 9.4, "mean_absolute_difference_in_changes_between_members_as_percent_of_their_mean_size": 6.7}, "r2SCAN+rVV10 against r2SCAN": {"on_each_member's_sign": {"agree": 5, "disagree": 0}, "on_each_pair's_order": {"agree": 10, "disagree": 0}, "mean_difference": 0.352, "mean_absolute_difference_as_percent_of_the_mean_size": 8.3, "mean_absolute_difference_in_changes_between_members_as_percent_of_their_mean_size": 1.8}}}, {"quantity": "the peak of the rigid traction, in GPa", "methods_and_checks": ["The work of separation is the energy to part the crystal at a cut, per unit area, and so is the sum of the two new faces' energies. The rigid one moves the two sides apart with no atom relaxed, and the traction is its slope with the opening. r²SCAN relaxed a member in VASP 6.6.1 (a patched build), and any other functional is a single point on its structures, strained to its own lattice but for HSE06 and r²SCAN+rVV10. The main method missed its check against published measurements, most of them taken from abstracts or at second hand: Griffith's toughness was off by 64% (1.3 MPa√m) at the median of 12 measured planes of metallic crystals, and too low in 9, as plastic flow adds to the real one, and the order was right in 60% of the pairs whose measurements differ by over 30%. The plane of lowest toughness was one that is seen to cleave most readily in 36 of 47 crystals."], "members": [{"member": "(0 0 0 1)", "r2SCAN": 39.1, "PBEsol": 38.2, "RPBE": 34.8, "r2SCAN+rVV10": 39.4}, {"member": "(1 0 -1 0)", "r2SCAN": 34.7, "PBEsol": 34.0, "RPBE": 31.4, "r2SCAN+rVV10": 35.1}, {"member": "(1 0 -1 1)", "r2SCAN": 37.8, "PBEsol": 37.0, "RPBE": 34.4, "r2SCAN+rVV10": 38.1}, {"member": "(0 1 -1 2)", "r2SCAN": 40.4, "PBEsol": 39.1, "RPBE": 36.5, "r2SCAN+rVV10": 40.7}, {"member": "(1 1 -2 0)", "r2SCAN": 35.3, "PBEsol": 34.3, "RPBE": 31.8, "r2SCAN+rVV10": 35.5}], "agreement": {"margin": 0.3, "all methods": {"on_each_member's_sign": {"agree": 5, "disagree": 0}, "on_each_pair's_order": {"agree": 9, "disagree": 0, "too_close_to_tell": 1}}, "PBEsol against r2SCAN": {"on_each_member's_sign": {"agree": 5, "disagree": 0}, "on_each_pair's_order": {"agree": 9, "disagree": 0, "too_close_to_tell": 1}, "mean_difference": -0.94, "mean_absolute_difference_as_percent_of_the_mean_size": 2.5, "mean_absolute_difference_in_changes_between_members_as_percent_of_their_mean_size": 9.2}, "RPBE against r2SCAN": {"on_each_member's_sign": {"agree": 5, "disagree": 0}, "on_each_pair's_order": {"agree": 10, "disagree": 0}, "mean_difference": -3.68, "mean_absolute_difference_as_percent_of_the_mean_size": 9.8, "mean_absolute_difference_in_changes_between_members_as_percent_of_their_mean_size": 16.4}, "r2SCAN+rVV10 against r2SCAN": {"on_each_member's_sign": {"agree": 5, "disagree": 0}, "on_each_pair's_order": {"agree": 10, "disagree": 0}, "mean_difference": 0.3, "mean_absolute_difference_as_percent_of_the_mean_size": 0.8, "mean_absolute_difference_in_changes_between_members_as_percent_of_their_mean_size": 2.6}}}, {"quantity": "Griffith's toughness at its least, in MPa√m", "methods_and_checks": ["The work of separation is the energy to part the crystal at a cut, per unit area, and so is the sum of the two new faces' energies. The rigid one moves the two sides apart with no atom relaxed, and the traction is its slope with the opening. r²SCAN relaxed a member in VASP 6.6.1 (a patched build), and any other functional is a single point on its structures, strained to its own lattice but for HSE06 and r²SCAN+rVV10. The main method missed its check against published measurements, most of them taken from abstracts or at second hand: Griffith's toughness was off by 64% (1.3 MPa√m) at the median of 12 measured planes of metallic crystals, and too low in 9, as plastic flow adds to the real one, and the order was right in 60% of the pairs whose measurements differ by over 30%. The plane of lowest toughness was one that is seen to cleave most readily in 36 of 47 crystals."], "members": [{"member": "(0 0 0 1)", "r2SCAN": 1.17}, {"member": "(1 0 -1 0)", "r2SCAN": 1.12}, {"member": "(1 0 -1 1)", "r2SCAN": 1.14}, {"member": "(0 1 -1 2)", "r2SCAN": 1.24}, {"member": "(1 1 -2 0)", "r2SCAN": 1.19}]}]}